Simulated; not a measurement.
{"formula": "Pm3MgAlS7", "space_group": "P6_3", "property": "band gap", "method": {"name": "HSE06, without phonons or spin–orbit coupling", "program": "our DFT code", "known_error": "In our tests on six semiconductors with 4f electrons in the core, HSE06's gap was narrower than the measured one, mostly an edge of absorption, by 0.35 eV on average and by up to 0.6."}, "notes": ["HSE06's band edges were sought on its k-mesh, at points where the ground state's bands lie at or near their edges, and where its own levels pointed to a narrower gap. So a place that symmetry doesn't fix is usually taken from those bands, and is only rough.", "Real 4f levels can lie within the gap, and absorb light below it.", "Coordinates of k are in the reciprocal axes of the conventional cell.", "The remaining notes are on the crystal's structure and ground state.", "Pm is calculated as trivalent, with its 4f electrons held in the core, so their moment and levels are left out. Its PAW file is pslibrary's, regenerated with an added f projector that was set by agreement with VASP."], "structure": {"cell": {"a": 9.928, "c": 6.188}, "sites": [["Pm", "6c", 0.1501, 0.379, 0], ["Mg", "2a", 0, 0, 0.3157], ["Al", "2b", "1/3", "2/3", 0.422], ["S", "2b", "1/3", "2/3", 0.7824], ["S", "6c", 0.0966, 0.5749, 0.2726], ["S", "6c", 0.0987, 0.239, 0.5755]], "relaxed_in": "r²SCAN", "starting_structure": "a guess, made by putting other elements into another crystal's structure, and relaxing or resizing it with learned potentials"}, "values": {"band_gap_eV": 3.46, "gap_type": "indirect", "valence_top_at": "Γ", "conduction_bottom_at": "near k = (0.33, 0.33, 0.43)", "least_direct_gap_eV": 3.74, "least_direct_gap_at": "Γ"}, "ground_state": {"method": "r²SCAN", "program": "our DFT code", "energy_above_hull_meV_per_atom": 0, "band_gap_eV": 2.91, "magnetic_order_without_4f_moments": "none"}, "run_times": {"this_property": ["Our DFT code, HSE06 single point with band energies (24 atoms, 36 k-points, bands at 4 k-points): 4.2 min on 32 vCPUs (Intel Xeon)."]}}